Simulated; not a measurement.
{"formula": "CaWO4", "space_group": "I4_1/a", "property": "relaxed structure and ground state", "method": {"name": "HSEsol", "program": "dft", "in_general": "The crystal is relaxed with density functional theory in a plane-wave PAW code, using HSEsol, a hybrid of PBEsol with a quarter of exact exchange at short range, with spin. DFT starts from a learned potential's guess (PET-MAD or PET-OMat) where that lies near the starting structure, and from the starting structure too where the guess goes far. A few collinear magnetic orders are tried wherever a moment survives, and the relaxation keeps the starting symmetry unless such an order lowers it. All this is at 0 K, for perfectly ordered crystals, without zero-point energy, spin–orbit coupling, a Hubbard U or long-range dispersion forces. Here r²SCAN relaxes each crystal first and searches its magnetic orders. HSEsol then relaxes it again on a coarser k-mesh, and its energy is corrected to the usual mesh by the change that r²SCAN shows between the two. In HSE06, where we tested it, that leaves an error of about 2 meV per atom in an insulator, and up to 20 in a metal. Where both functionals give a crystal no moments and a gap of over 0.15 eV, and r²SCAN shows that the coarser mesh displaces its structure, that is corrected in the same way.", "caveats": ["HSEsol keeps HSE06's screening length, which HSE06's authors chose partly by its agreement with 13 solids' measured band gaps, and this crystal may have been among them."]}, "structure": {"origin_choice": 2, "cell": {"a": 5.204, "c": 11.204}, "sites": [["Ca", "4a", 0, 0.25, 0.125], ["W", "4b", 0, 0.25, 0.625], ["O", "16f", 0.1552, 0.01, 0.7115]], "relaxed_in": "HSEsol", "starting_structure": "a measured one from the Crystallography Open Database", "before_relaxation": {"space_group": "I4_1/a", "origin_choice": 2, "cell": {"a": 5.243, "c": 11.374}, "sites": [["Ca", "4a", 0, 0.25, 0.125], ["W", "4b", 0, 0.25, 0.625], ["O", "16f", 0.1488, 0.0038, 0.7159]]}}, "values": {"volume_Å3_per_atom": 12.64, "density_g_per_cm3": 6.3, "formation_energy_eV_per_atom": -2.721, "band_gap_eV": 5.78, "least_direct_gap_eV": 5.78, "magnetic_order": "none"}, "measured": ["Measured at an unlisted temperature: a = 5.243 Å and c = 11.374 Å (Hazen et al., Journal of Physics and Chemistry of Solids, 1985; COD 9009627). The relaxed volume is 3.0% smaller. In the measured cell, the relaxed fractional coordinates put every atom within 0.07 Å of its measured place."], "notes_on_the_results": {"notes": ["Relaxed CaWO₄: space group I4_1/a, 12 atoms in the primitive cell, 12.64 Å³ per atom, 6.30 g/cm³", "Neighbours: Ca has 8 O (4 at 2.42 and 4 at 2.45 Å) [CaO₈ triangular dodecahedron]. W has 4 O at 1.78 Å [WO₄ tetrahedron, angles 107 to 114°]. O has 1 W at 1.78 Å and 2 Ca at 2.42 and 2.45 Å. The shortest Ca–W distance is 3.68 Å, Ca–Ca 3.82 Å and W–W 3.82 Å.", "Formation energy: −2.721 eV per atom, from fcc Ca (space group Fm-3m), bcc W (space group Im-3m) and O₂ molecules.", "Magnetism: no moments.", "r²SCAN had relaxed the crystal to 12.98 Å³ per atom.", "Band gap (HSEsol): 5.78 eV, direct, at Γ. On this structure r²SCAN's gap is 4.72 eV, and direct."]}, "run_times": {"this_calculation": ["r²SCAN single point, 4 runs (12 atoms): from 3 s (245 k-points) to 11 s (75 k-points, spin-polarised) on 4 vCPUs, summing to 25 s.", "r²SCAN relaxation (12 atoms, 75 k-points, 4 steps): 8 s on 4 vCPUs (AMD EPYC 9R45).", "HSEsol relaxation (12 atoms, 3×3×3 k-mesh, 5 steps): 38 s on 16 vCPUs (Intel Xeon).", "r²SCAN single point with band energies, 2 runs (12 atoms, 75 k-points): 3 s (bands at 3 k-points) and 8 s (bands at 80 k-points) on 4 vCPUs (Intel Xeon).", "HSEsol single point with band energies (12 atoms, 32 k-points, bands at 1 k-point): 43 s on 16 vCPUs (Intel Xeon).", "Together these used 25 vCPU-minutes."]}}